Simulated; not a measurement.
{"formula": "Rb3LuCl6", "space_group": "R-3", "property": "band gap", "method": {"name": "HSE06, without phonons or spin–orbit coupling, but for the values that name the coupling", "program": "dft"}, "structure": {"cell": {"a": 8.02, "c": 17.929}, "sites": [["Rb", "3a", 0, 0, 0], ["Rb", "6c", 0, 0, 0.2642], ["Lu", "3b", 0, 0, 0.5], ["Cl", "18f", 0.0441, 0.282, 0.5831]], "relaxed_in": "r²SCAN+rVV10", "starting_structure": "a calculated one from the Alexandria database"}, "values": {"band_gap_eV": 6.52, "gap_type": "direct", "valence_top_at": "Γ", "conduction_bottom_at": "Γ", "least_direct_gap_eV": 6.52, "band_gap_with_spin_orbit_eV": 6.48}, "ground_state": {"method": "r²SCAN+rVV10", "program": "dft", "energy_above_hull_meV_per_atom": 35, "band_gap_eV": 5.71, "magnetic_order": "none"}, "notes_on_the_results": {"notes": ["The gap with spin–orbit coupling is HSE06's, less the 0.04 eV that the coupling takes from the gap in r²SCAN on this structure.", "The remaining notes are on the crystal's structure and ground state.", "The crystal lies 35 meV per atom above another structure of this formula, one from the Materials Project in space group C2/c."], "on_the_method": {"known_error": "In our tests on 19 halides to which it gave over 6 eV, HSE06 was 2 eV narrower than the measured gap on average."}}, "run_times": {"this_property": ["HSE06 single point with band energies (10 atoms, 3×3×3 k-mesh, bands at 3 k-points): 19 s on 16 vCPUs (Intel Xeon).", "r²SCAN single point, 2 runs (10 atoms): 9 s (3×3×3 k-mesh) and 16 s (5×5×5 k-mesh) on 4 vCPUs (Intel Xeon).", "r²SCAN single point with band energies, 2 runs (10 atoms, 3×3×3 k-mesh): 9 s (bands at 3 k-points) and 19 s (bands at 46 k-points) on 4 vCPUs (Intel Xeon).", "r²SCAN+SOC single point with band energies (10 atoms, 3×3×3 k-mesh, with a search for the band edges over many further k-points): 11 s on 16 vCPUs (Intel Xeon).", "Together these used 12 vCPU-minutes.", "Of these, the runs added for a study of the band edges with spin–orbit coupling (methods run: r²SCAN, r²SCAN+SOC) used 6.5 vCPU-minutes.", "A calculation may also rest on runs that weren't added for it."]}}